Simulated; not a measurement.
{"reaction": "SiMe3(SiCl3) → SiMe3 + SiCl3", "what": "Loss of SiCl3 from trimethyl(trichlorosilyl)silane as a radical, in the gas", "ligands": {"Me": "methyl", "SiCl3": "trichlorosilyl"}, "about": "Each species is calculated as one uncharged molecule in vacuum, in its lowest form found, whatever its form in a real solid, liquid or vapour. Molecules are chosen to fill series, and some have never been made.", "series": ["Loss of SiCl3 from MMe3(SiCl3) as a radical, in the gas", "Loss of X from SiMe3X as a radical, in the gas", "Loss of SiCl3 from Si(SiCl3)Z3 as a radical, in the gas"], "method": {"program": "The DFT code, in Gaussian basis sets, with all electrons and scalar relativity (X2C).", "structures": "Shapes, conformers and spins were searched with the learned potential OrbMol-v2. The lowest few of each spin were then relaxed in PBE0-D3(BJ), which also gave the harmonic vibrations. That used x2c-TZVPPall on C and H, and the energies' basis on other atoms.", "energies": "Single points on those structures, each with a search for lower electronic states, in x2c-TZVPPall (quadruple zeta from K on) with added diffuse functions, and with no counterpoise correction. Open shells are unrestricted, and so is a singlet where that lowers it. Each species has the spin that is lowest in ωB97M-V, which is the main method. ωB97M(2) is a double hybrid.", "CCSD(T)": "On restricted Hartree–Fock orbitals, in x2c-TZVPPall, plus MP2's change on going to x2c-QZVPPall with added diffuse functions. Hf to Hg instead have cc-pwCVTZ-PP and cc-pwCVQZ-PP, with core potentials. The valence is correlated, with any shells just under it, and the rest is frozen. It isn't extrapolated to a complete basis.", "thermal_terms": "An ideal gas at 1 bar, of rigid rotors with PBE0-D3(BJ)'s unscaled harmonic vibrations. The entropy of modes under about 100 cm⁻¹ is damped by Grimme's formula. Only one conformer counts, so entropies and free energies of floppy molecules are rough. All the methods share these terms, and the spin–orbit shift.", "charges_and_bond_orders": "Intrinsic charges and spin populations come from the DFT code's own form of intrinsic atomic orbitals, and bond orders are Wiberg–Mayer indices in similar orbitals.", "spin_orbit_coupling": "Only degenerate radicals' first-order lowering is counted, from their PBE0 orbitals, or for a free atom from the DFT code's built-in PBE atom."}, "check_against_measurements": "On 36 measured main-group bond enthalpies (nearly all to H, halogens or alkyls, and none of them to Ga or In), ωB97M-V is off by a mean of 10 kJ/mol (3.1%), and passes the marks that were set beforehand. Its changes between like molecules are 18% off, and 40 of the 40 clear ones have the right sign. The other methods' mean errors are PBE0-D3(BJ) 4.7% on 39, r²SCAN-D4 5.4% on 39, ωB97M(2) 3.3%, CCSD(T) 3.3% on 38. Cases that the two ωB97M functionals were probably fitted to don't count for those.", "check_of_the_search": "Of 139 random reactions that were searched again, with 2.5 times the effort and other random starts, 0 of 263 species and 2 of 32 saddles came out over 4 kJ/mol lower. The largest fall in a barrier was 41 kJ/mol (13%). The reaction enthalpies moved by a mean of 0.1 kJ/mol (0.04%). That leaves out 1 whose repeat hadn't ended.", "products_less_reactants": {"enthalpy_at_298_K_kJ_per_mol": {"ωB97M-V": 354.7, "PBE0-D3(BJ)": 335.5, "r²SCAN-D4": 318.8, "ωB97M(2)": 351.5, "CCSD(T)": 347.8}, "agreement": "The 5 values agree on its sign. They span 36 kJ/mol, or 10% of ωB97M-V's.", "its_parts_kJ_per_mol": {"ωB97M-V electronic energy": 362.6, "spin–orbit shift": 0.0, "PBE0-D3(BJ) zero-point energy": -7.3, "heating to 298 K": -0.5}, "PBE0-D3(BJ)_entropy_at_298_K_J_per_mol_K": 183, "ωB97M-V_Gibbs_energy_at_1_bar_kJ_per_mol": {"298 K": 300, "500 K": 261, "700 K": 222}, "D3(BJ)_dispersion's_part_of_PBE0's_value_kJ_per_mol": 18.4}, "the_broken_bond_in_PBE0-D3(BJ)": {"ligand": "SiCl3", "distances_Å": {"Si–Si": 2.339}, "bond_order": 0.85, "relaxed_force_constant_N_per_m": 168, "ligand's_intrinsic_charge_e": -0.12, "ligand's_Bader_charge_e": -0.6, "electronic_energy_to_part_the_unrelaxed_fragments_kJ_per_mol": 345, "their_relaxation_afterwards_kJ_per_mol": {"the rest": -1, "the ligand": -2}}, "ceilings_on_the_rate": {"method": "A rough ceiling, as no path was searched: the equilibrium constant, times the rate at which the two products would rejoin if every collision of hard spheres 5 Å across did so, and at most kT/h. A barrier to rejoining, a change of spin or the need to line up makes the real rate lower, perhaps by powers of ten. It's the forward rate alone, in the high-pressure limit, so a small molecule at a reactor's pressure can be far slower, and a surface far faster. The rates aren't checked against measurements, and an error of 10 kJ/mol changes one 8-fold at 300 °C. The methods share their entropies, whose error can be tenfold too, and isn't in the spread.", "200 °C": {"log10_of_the_rate_per_s": {"ωB97M-V": -19.6, "PBE0-D3(BJ)": -17.5, "r²SCAN-D4": -15.7, "ωB97M(2)": -19.3, "CCSD(T)": -18.9}, "spread_across_methods_in_powers_of_ten": 4.0, "in_ωB97M-V": {"set_by": "the products' parting", "ΔH_kJ_per_mol": 352, "log10_of_the_prefactor_of_exp(−ΔH/RT)_per_s": 19.3}}, "300 °C": {"log10_of_the_rate_per_s": {"ωB97M-V": -12.8, "PBE0-D3(BJ)": -11.0, "r²SCAN-D4": -9.5, "ωB97M(2)": -12.5, "CCSD(T)": -12.1}, "spread_across_methods_in_powers_of_ten": 3.3, "in_ωB97M-V": {"set_by": "the products' parting", "ΔH_kJ_per_mol": 351, "log10_of_the_prefactor_of_exp(−ΔH/RT)_per_s": 19.2}}, "400 °C": {"log10_of_the_rate_per_s": {"ωB97M-V": -7.9, "PBE0-D3(BJ)": -6.5, "r²SCAN-D4": -5.2, "ωB97M(2)": -7.7, "CCSD(T)": -7.4}, "spread_across_methods_in_powers_of_ten": 2.8, "in_ωB97M-V": {"set_by": "the products' parting", "ΔH_kJ_per_mol": 350, "log10_of_the_prefactor_of_exp(−ΔH/RT)_per_s": 19.2}}}, "species": [{"species": "SiMe3(SiCl3)", "name": "trimethyl(trichlorosilyl)silane", "formula": "C3H9Cl3Si2", "spin": "singlet", "starts_relaxed": {"by the learned potential": 16, "by DFT, until clearly higher": 1}, "in_PBE0-D3(BJ)": {"bonds_to_the_centre": [{"ligand": "Me", "count": 3, "distances_Å": {"Si–C": 1.87}, "bond_order": 0.92, "relaxed_force_constant_N_per_m": 284, "ligand's_intrinsic_charge_e": -0.26}, {"ligand": "SiCl3", "count": 1, "distances_Å": {"Si–Si": 2.339}, "bond_order": 0.85, "relaxed_force_constant_N_per_m": 168, "ligand's_intrinsic_charge_e": -0.12}], "angles_degrees": {"C–Si–C": [112], "C–Si–Si": [107]}, "centre's_charge_e": {"intrinsic": 0.89, "Bader": 2.65}, "dipole_moment_D": 3.16, "highest_filled_level_eV": -7.87, "orbital_gap_eV": 7.48, "zero_point_energy_kJ_per_mol": 308.0, "entropy_at_298_K_J_per_mol_K": 474, "strongest_harmonic_infrared_bands_[cm⁻¹,km/mol]": [[233, 24], [547, 88], [569, 262], [869, 267], [1274, 64]], "atoms_Å": "Si 0.000 0.000 0.000; C 1.211 -1.318 -0.541; H 2.203 -0.883 -0.686; H 1.294 -2.107 0.209; H 0.900 -1.775 -1.482; C 0.468 0.737 1.654; H 1.434 1.242 1.583; H 0.545 -0.037 2.420; H -0.274 1.467 1.982; C -0.223 1.317 -1.309; H -0.547 0.880 -2.255; H -0.968 2.054 -1.002; H 0.721 1.841 -1.482; Cl -1.984 -2.524 1.707; Si -2.073 -1.046 0.281; Cl -2.722 -1.919 -1.463; Cl -3.519 0.289 0.872"}}, {"species": "SiMe3", "name": "trimethylsilicon", "formula": "C3H9Si", "spin": "doublet", "⟨S²⟩_in_ωB97M-V": 0.751, "starts_relaxed": {"by the learned potential": 16, "by DFT, until clearly higher": 1}, "in_PBE0-D3(BJ)": {"bonds_to_the_centre": [{"ligand": "Me", "count": 3, "distances_Å": {"Si–C": 1.879}, "bond_order": 0.93, "relaxed_force_constant_N_per_m": 273, "ligand's_intrinsic_charge_e": -0.28}], "angles_degrees": {"C–Si–C": [110]}, "centre's_charge_e": {"intrinsic": 0.85, "Bader": 2.1}, "centre's_intrinsic_spin_population": 0.89, "dipole_moment_D": 0.73, "highest_filled_level_eV": -5.2, "orbital_gap_eV": 3.71, "zero_point_energy_kJ_per_mol": 287.4, "entropy_at_298_K_J_per_mol_K": 337, "strongest_harmonic_infrared_bands_[cm⁻¹,km/mol]": [[725, 30], [860, 192], [1261, 46], [3029, 30], [3112, 22]], "atoms_Å": "Si 0.000 0.000 0.000; C 0.054 0.152 1.872; H -0.564 -0.611 2.349; H 1.072 0.048 2.250; H -0.323 1.133 2.182; C 1.090 1.308 -0.794; H 0.731 2.309 -0.529; H 1.080 1.225 -1.882; H 2.124 1.222 -0.457; C -1.767 0.159 -0.618; H -2.412 -0.603 -0.177; H -2.173 1.140 -0.350; H -1.819 0.059 -1.704"}}, {"species": "SiCl3", "name": "trichlorosilyl radical", "formula": "Cl3Si", "smiles": "Cl[Si](Cl)Cl", "spin": "doublet", "⟨S²⟩_in_ωB97M-V": 0.752}], "run_times": ["search over shapes, conformers and spins, with the learned potential OrbMol-v2, 3 runs (4 to 17 atoms): 11 to 35 s each on 4 vCPUs (AMD EPYC).", "PBE0-D3(BJ) relaxations and vibrations, in the DFT code (17 atoms): 168 s on 8 vCPUs (AMD EPYC).", "single points in four functionals, with PBE0's charges and bond orders, in the DFT code (17 atoms): 83 s on 8 vCPUs (AMD EPYC).", "PBE0-D3(BJ) relaxations and vibrations, in the DFT code, 2 runs (4 to 13 atoms): 30 to 72 s each on 4 vCPUs (AMD EPYC).", "single points in four functionals, with PBE0's charges and bond orders, in the DFT code, 2 runs (4 to 13 atoms): 17 to 47 s each on 4 vCPUs (AMD EPYC).", "CCSD(T) in a triple-zeta basis, and MP2 in a quadruple-zeta one, in the DFT code, 2 runs (13 to 17 atoms): 43 to 309 s each on 16 vCPUs (AMD EPYC).", "CCSD(T) in a triple-zeta basis, and MP2 in a quadruple-zeta one, in the DFT code (4 atoms): 16 s on 8 vCPUs (AMD EPYC).", "PBE0-D3(BJ) single points of the two unrelaxed fragments, in the DFT code (13 atoms): 5 s on 4 vCPUs (AMD EPYC)."]}